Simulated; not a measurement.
{"material": "amorphous C₆₆H₃₄ at 2.547 g/cm³", "family": "covalent amorphous films", "design": {"base": "C", "second": "H", "second_percent": 34, "third": null, "third_percent": 0, "fourth": null, "fourth_percent": 0, "packing": 95}, "nominal_atomic_percent": {"C": 66.0, "H": 34.0}, "method": "One cell of this glass, which learned potentials quenched from the melt and DFT then relaxed. One cell's values scatter about the glass's. Springs hindered gas molecules from forming while it was hot, and where there is Si they also hinder any O from bonding to C or H. The density is an input. So fast a quench leaves far more dangling bonds than a real film has, and the composition may really crystallise or unmix. VASP then calculated the cells in r²SCAN+rVV10 at one k-point, without spin. A cell counts as relaxed if no force is over 0.15 eV/Å. A learned potential proposes how the ions follow a strain or a field, and directions in which it slides are pinned. That can leave one cell's modulus a fifth too high. The moduli are Voigt's averages, an upper bound. Neighbours are counted within 0.4 Å of the sum of their covalent radii but not across four-membered rings, and their means are over the atoms other than hydrogen. The mean bond length averages each kind of bond's median, and leaves out bonds to hydrogen. The formation energy is from the elements' crystals and molecules, whose runs had their own cutoff and k-meshes, with no correction. The electrons' responses are plain r²SCAN's. The spectrum is of independent electrons on a finer mesh, with the empty bands raised by HSE06's shift. The index is at 633 nm, from ε∞ in a finite field, with that spectrum's dispersion. A defect's absorption can pull a cell's index below √ε∞.", "check_against_measurements": {"summary": "Against measurements on deposited films, at their measured densities, this method's mean error, and its root-mean-square error in a change, were: Young's modulus 15% high and 31% (9 cases, and 4 with no value); index 31% high and 76% (10 cases, and 7 with no value); dielectric constant κ 4% low and 23% (13 cases, and 1 with no value). Over amorphous materials of all sorts, they were 1% high and 2% for 50 bond lengths, and 1% high and 13% for 53 coordination numbers. The index did no better than predicting no change. No formation energy or thermal conductivity was compared.", "properties": {"Young's modulus": {"bar": "missed, with an error in a change of 31%, against a bar of 22% and 143% for predicting no change", "least_change_taken_as_resolved": "37%"}, "dielectric constant κ": {"bar": "missed, with an error in a change of 23%, against a bar of 15% and 40% for predicting no change", "least_change_taken_as_resolved": "27%"}, "mean bond length": {"bar": "missed, with an error in a change of 2.7% among films, against a bar of 2% and 22% for predicting no change", "least_change_taken_as_resolved": "4%"}, "mean coordination number": {"bar": "missed, with an error in a change of 13% (15% among films), against a bar of 10% and 69% for predicting no change", "least_change_taken_as_resolved": "17%"}}, "failed": {"refractive index": "an error in a change of 76%, against a bar of 3.5% and 18% for predicting no change"}}, "atoms_in_the_cell": {"C": 85, "H": 44}, "density_g_per_cm3": 2.547, "youngs_modulus_gpa": 389.047, "mean_coordination": 3.553, "mean_bond_length_angstrom": 1.482, "formation_energy_ev_per_atom": 0.329, "pressure_gpa": 30.124, "bulk_modulus_gpa": 263.374, "shear_modulus_gpa": 155.147, "hse06_gap_between_levels_at_gamma_ev": 0.439, "failures": ["It gave no response to a field. The electrons didn't reach self-consistency."], "structure_from_the_learned_potential": {"cubic_cell_side_angstrom": 8.856, "positions_angstrom": {"C": [[1.603, 0.532, 8.116], [2.963, 0.397, 7.751], [5.522, 7.365, 3.783], [2.708, 2.513, 4.762], [4.841, 2.637, 7.557], [8.78, 1.025, 0.886], [6.884, 2.775, 6.09], [6.363, 3.288, 4.699], [5.613, 8.8, 6.98], [2.546, 6.385, 0.278], [2.595, 5.29, 2.628], [1.645, 4.134, 6.583], [4.387, 0.035, 2.399], [6.843, 6.54, 7.5], [7.756, 4.396, 2.806], [3.855, 0.013, 3.749], [6.428, 0.982, 0.159], [4.449, 6.701, 6.763], [1.626, 1.767, 5.311], [8.475, 1.475, 2.135], [0.496, 2.203, 4.35], [5.69, 8.159, 2.45], [3.801, 2.616, 6.688], [0.305, 4.507, 3.181], [2.289, 3.569, 4.097], [3.874, 6.268, 0.986], [2.335, 1.055, 1.612], [1.267, 0.883, 0.547], [2.424, 0.018, 3.977], [0.365, 6.393, 5.613], [1.518, 7.19, 0.983], [8.196, 7.041, 1.99], [7.014, 0.042, 6.586], [8.026, 8.666, 7.732], [7.734, 0.714, 8.837], [6.675, 4.637, 3.87], [4.51, 8.192, 6.117], [5.087, 6.849, 0.421], [0.56, 1.406, 3.133], [3.205, 4.557, 3.74], [6.675, 7.017, 4.587], [1.14, 5.561, 2.727], [3.756, 5.706, 4.583], [5.434, 4.921, 3.049], [3.037, 4.064, 8.47], [2.557, 3.211, 7.31], [6.127, 2.948, 7.351], [2.09, 0.32, 5.42], [3.221, 0.079, 6.442], [4.468, 5.504, 5.859], [5.396, 0.332, 8.243], [1.026, 6.388, 6.94], [6.708, 3.285, 8.709], [5.406, 6.342, 7.932], [3.669, 0.438, 1.332], [8.502, 4.781, 8.068], [4.465, 3.811, 3.323], [8.102, 5.417, 5.675], [7.507, 5.271, 7.061], [8.217, 3.411, 8.611], [3.573, 6.402, 2.413], [3.378, 3.03, 0.587], [2.416, 2.518, 1.349], [1.976, 5.045, 8.77], [4.654, 6.17, 3.446], [4.068, 0.671, 8.773], [4.66, 8.244, 4.622], [7.372, 8.158, 5.23], [8.844, 7.815, 5.152], [1.055, 5.062, 7.582], [3.985, 2.584, 5.315], [7.414, 7.303, 0.901], [0.571, 0.076, 7.24], [0.944, 3.515, 3.838], [5.918, 2.247, 0.714], [7.335, 1.335, 5.884], [0.662, 6.597, 1.977], [4.506, 2.266, 0.086], [6.01, 7.375, 1.233], [7.684, 7.355, 8.358], [4.953, 3.085, 4.509], [7.088, 5.757, 4.703], [0.855, 8.64, 5.963], [7.054, 0.632, 4.602], [1.764, 0.81, 2.936]], "H": [[8.499, 4.462, 5.388], [4.017, 4.702, 6.416], [7.55, 5.071, 1.989], [7.606, 0.804, 3.713], [0.434, 6.987, 7.633], [2.011, 8.036, 1.408], [3.463, 6.688, 7.162], [0.857, 7.594, 0.248], [2.722, 7.003, 8.282], [5.699, 4.988, 2.001], [1.077, 6.038, 4.875], [8.63, 2.638, 7.969], [7.575, 3.412, 2.41], [5.272, 5.262, 8.003], [1.998, 6.831, 6.828], [1.914, 2.474, 7.78], [8.388, 1.382, 6.069], [3.924, 4.574, 8.134], [3.086, 7.32, 2.615], [5.478, 5.175, 5.694], [4.238, 3.169, 2.484], [5.991, 0.739, 4.416], [6.836, 2.583, 4.01], [2.181, 4.72, 5.858], [6.345, 4.271, 0.174], [8.712, 3.31, 0.709], [1.539, 3.079, 1.62], [8.397, 5.438, 0.074], [2.952, 6.428, 4.737], [7.472, 1.781, 2.334], [8.387, 2.305, 4.751], [1.331, 2.027, 6.307], [4.157, 5.216, 0.91], [0.869, 3.629, 6.052], [6.507, 0.011, 2.553], [5.911, 2.405, 1.786], [7.674, 6.927, 2.918], [1.364, 4.701, 0.734], [2.704, 4.593, 1.821], [6.668, 4.6, 6.96], [0.244, 7.911, 4.101], [2.126, 7.824, 3.812], [7.827, 3.263, 6.267], [6.742, 7.043, 6.573]]}}, "structure_relaxed_by_dft": {"cubic_cell_side_angstrom": 8.856, "positions_angstrom": {"C": [[1.605, 0.562, 8.118], [2.966, 0.406, 7.77], [5.526, 7.366, 3.79], [2.72, 2.488, 4.742], [4.861, 2.629, 7.566], [8.771, 1.049, 0.882], [6.897, 2.802, 6.095], [6.374, 3.304, 4.701], [5.616, 8.792, 6.986], [2.538, 6.377, 0.281], [2.595, 5.278, 2.621], [1.63, 4.097, 6.576], [4.373, 0.012, 2.4], [6.809, 6.54, 7.498], [7.754, 4.413, 2.811], [3.837, 8.834, 3.751], [6.425, 0.987, 0.15], [4.431, 6.699, 6.765], [1.638, 1.747, 5.307], [8.476, 1.516, 2.132], [0.499, 2.177, 4.357], [5.69, 8.138, 2.453], [3.823, 2.595, 6.678], [0.308, 4.506, 3.188], [2.283, 3.547, 4.086], [3.868, 6.28, 0.986], [2.333, 1.07, 1.62], [1.26, 0.886, 0.554], [2.409, 8.839, 3.984], [0.378, 6.415, 5.604], [1.513, 7.18, 0.985], [8.214, 7.096, 2.006], [7.028, 0.035, 6.596], [8.039, 8.651, 7.741], [7.732, 0.73, 8.838], [6.679, 4.646, 3.877], [4.513, 8.184, 6.127], [5.075, 6.853, 0.408], [0.545, 1.371, 3.141], [3.208, 4.544, 3.73], [6.679, 7.021, 4.594], [1.132, 5.561, 2.741], [3.739, 5.693, 4.585], [5.436, 4.924, 3.05], [3.048, 4.068, 8.461], [2.591, 3.208, 7.298], [6.139, 2.975, 7.361], [2.095, 0.297, 5.427], [3.237, 0.109, 6.449], [4.422, 5.485, 5.877], [5.388, 0.31, 8.252], [1.087, 6.379, 6.904], [6.718, 3.304, 8.738], [5.39, 6.329, 7.924], [3.657, 0.434, 1.339], [8.515, 4.801, 8.07], [4.467, 3.807, 3.3], [8.112, 5.44, 5.674], [7.515, 5.292, 7.062], [8.232, 3.431, 8.623], [3.571, 6.402, 2.417], [3.376, 3.03, 0.587], [2.419, 2.525, 1.352], [1.977, 5.037, 8.76], [4.654, 6.168, 3.456], [4.068, 0.682, 8.784], [4.654, 8.229, 4.63], [7.369, 8.173, 5.232], [8.842, 7.834, 5.14], [1.066, 5.056, 7.567], [4.003, 2.57, 5.296], [7.413, 7.282, 0.905], [0.567, 0.084, 7.24], [0.945, 3.495, 3.836], [5.921, 2.258, 0.726], [7.321, 1.349, 5.9], [0.667, 6.621, 2.011], [4.51, 2.262, 0.086], [6.011, 7.329, 1.239], [7.648, 7.353, 8.366], [4.958, 3.089, 4.496], [7.095, 5.768, 4.709], [0.848, 8.645, 5.966], [7.032, 0.651, 4.608], [1.754, 0.79, 2.948]], "H": [[8.532, 4.495, 5.379], [3.916, 4.723, 6.438], [7.574, 5.119, 2.012], [7.586, 0.86, 3.727], [0.626, 7.045, 7.595], [1.991, 8.051, 1.378], [3.45, 6.702, 7.177], [0.814, 7.544, 0.253], [2.69, 6.996, 8.276], [5.707, 4.997, 2.0], [1.052, 6.06, 4.829], [8.642, 2.646, 7.983], [7.566, 3.435, 2.389], [5.267, 5.249, 7.994], [2.091, 6.718, 6.711], [1.966, 2.433, 7.76], [8.376, 1.383, 6.066], [3.938, 4.587, 8.154], [3.064, 7.31, 2.622], [5.418, 5.105, 5.736], [4.262, 3.168, 2.453], [5.972, 0.752, 4.407], [6.82, 2.581, 4.016], [2.122, 4.683, 5.821], [6.369, 4.3, 0.202], [8.732, 3.345, 0.722], [1.528, 3.083, 1.585], [8.424, 5.453, 0.082], [2.931, 6.418, 4.725], [7.47, 1.808, 2.339], [8.398, 2.312, 4.767], [1.371, 1.993, 6.313], [4.179, 5.228, 0.918], [0.833, 3.561, 6.102], [6.512, 8.85, 2.538], [5.9, 2.398, 1.806], [7.685, 7.014, 2.933], [1.362, 4.682, 0.722], [2.684, 4.601, 1.799], [6.687, 4.609, 6.958], [0.246, 7.926, 4.088], [2.076, 7.792, 3.828], [7.842, 3.289, 6.268], [6.691, 7.027, 6.568]]}}, "run_times": ["melt and quenches on learned NEPs in LAMMPS, and an anneal on PET-MAD-S 1.6, 6 runs (129 to 130 atoms): 7,716 to 8,298 s each on 4 vCPUs (AMD EPYC).", "r²SCAN+rVV10 relaxation in VASP, 6 runs (129 to 130 atoms): 382 to 1,100 s each on 16 vCPUs (AMD EPYC).", "a step, with no result, 4 runs: 64 to 3,761 s each on 16 vCPUs (AMD EPYC).", "r²SCAN+rVV10 elastic constants in VASP, 6 runs (129 to 130 atoms): 673 to 1,061 s each on 16 vCPUs (AMD EPYC).", "HSE06 levels in VASP, 4 runs (129 to 130 atoms): 75 to 560 s each on 16 vCPUs (AMD EPYC).", "r²SCAN optical spectrum in VASP, 4 runs (129 to 130 atoms): 302 to 661 s each on 16 vCPUs (AMD EPYC, Intel Xeon)."]}